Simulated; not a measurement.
{"formula": "SrPt2SnSb", "space_group": "P4/nmm", "property": "orbital make-up of the electronic states", "method": {"name": "r²SCAN, with Löwdin's projections of the states", "program": "our DFT code", "known_error": "In our tests on 61 crystals, our DFT code and VASP agreed within 0.05 eV on a centre and 1 point on a share nine times in ten, but another choice of orbitals often changes a share by 10 to 60% of itself, and typically moves a centre by 0.1 eV, or by 0.3 for an early metal's d and 0.7 for a metal's p."}, "notes": ["Our DFT code projects the states on free atoms' orbitals, made orthogonal by Löwdin's method, and our own script averages over energy, so counts and shares are approximate.", "A shell's centre is the mean energy of the middle 80% of its filled states, over all its element's atoms, and its marks are the means around their 10% and 90% points. Its count includes its share of the bonds, so a formally empty shell has one too.", "Energies are from the Fermi level, and states are counted down to −12 eV, or −17 for Sn 5s, Sn 5p, Sb 5s and Sb 5p. A shell may have gaps between its marks, so its centre is a mean and needn't be a level. Weight in a distant band can pull a mark far out, and the centre too.", "Densities of states are of both spins, and are converged to about 5%, except beside narrow peaks and in dips. Those at the Fermi level are averaged over about 0.1 eV, so beside a steep edge they take in its tail.", "The rest of the states lies in shells that aren't named, such as most elements' outer s, or in no orbital, as between the atoms. Most metals' empty p shells aren't projected on, so their neighbours' counts and shares take in part of that weight.", "The empty d shell of Sr is projected on for the shares, and not for the counts.", "The d shell of Sr is wide enough to take in part of the neighbours' states, so its weight at the Fermi level can be too high.", "These states are calculated without spin–orbit coupling, which would split Pt 5d, Sb 5p and Sn 5p."], "structure": {"origin_choice": 2, "cell": {"a": 4.637, "c": 10.741}, "sites": [["Sr", "2c", 0.25, 0.25, 0.2427], ["Pt", "2a", 0.75, 0.25, 0], ["Pt", "2c", 0.25, 0.25, 0.6279], ["Sn", "2b", 0.75, 0.25, 0.5], ["Sb", "2c", 0.25, 0.25, 0.8731]], "relaxed_in": "r²SCAN", "starting_structure": "a calculated one from the Open Quantum Materials Database"}, "values": {"filled_shells": {"Pt 5d": {"electrons_per_atom": 9.2, "centre_eV": -3.52, "lower_mark_eV": -5.2, "upper_mark_eV": -1.7}, "Sn 5s": {"electrons_per_atom": 1.5, "centre_eV": -7.82, "lower_mark_eV": -10.1, "upper_mark_eV": -2.3}, "Sn 5p": {"electrons_per_atom": 2.9, "centre_eV": -3.36, "lower_mark_eV": -7.1, "upper_mark_eV": -0.6}, "Sb 5s": {"electrons_per_atom": 1.7, "centre_eV": -10.17, "lower_mark_eV": -11.3, "upper_mark_eV": -3.6}, "Sb 5p": {"electrons_per_atom": 3.7, "centre_eV": -3.96, "lower_mark_eV": -6.0, "upper_mark_eV": -0.6}}, "states_at_the_fermi_level_per_eV_per_atom": 0.42, "mean_states_per_eV_per_atom_in_ranges_from_the_fermi_level": {"−1.5 to 0 eV": 0.53, "−0.3 to 0 eV": 0.44, "0 to 0.3 eV": 0.4, "0 to 1.5 eV": 0.34}, "shares_at_the_fermi_level_percent": {"Pt 5d": 29, "Sb 5p": 24, "Sr 4d": 19, "Sn 5p": 15, "Sn 5s": 2, "Sb 5s": 2, "the rest": 9}, "states_at_the_fermi_level_per_eV_per_atom_of_its_element": {"Sr 4d": 0.39, "Pt 5d": 0.31, "Sn 5s": 0.046, "Sn 5p": 0.31, "Sb 5s": 0.041, "Sb 5p": 0.51}}, "ground_state": {"method": "r²SCAN", "program": "our DFT code", "energy_above_hull_meV_per_atom": 27, "magnetic_order": "none"}, "notes_on_the_results": {"notes": ["Within 1.5 eV of the Fermi level the density of states, per eV and atom and averaged over about 0.1 eV, is highest (0.81) at −1.00 eV. It stays above half of that from −1.38 to +0.13 eV. Within 1.5 eV of the Fermi level it is lowest (0.26) at the upper end of that range."]}, "run_times": {"this_property": ["Our DFT code, r²SCAN single point with density of states, 2 runs (10 atoms, 256 k-points, 1,176-point k-mesh for the density of states): 19 to 21 s each on 16 vCPUs (AMD EPYC).", "Of these, the runs added for the analysis of the shells (methods run: r²SCAN) used 5.6 vCPU-minutes.", "Of these, the runs added for the analysis of the Fermi level (methods run: r²SCAN) used 5.1 vCPU-minutes.", "A calculation may also rest on runs that weren't added for it."]}}